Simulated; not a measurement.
{"material": "GaN with Ca on 25% of the cation sites and Ge on 25% of the cation sites, stress-free", "wanted": "its permittivity, stiffness and piezoelectric constants", "series": ["GaN with 12 Ca on cation sites and 12 X on cation sites, in a cell of 48 formula units, stress-free: the element X changes", "GaN with 12 X on cation sites and 12 Ge on cation sites, in a cell of 48 formula units, stress-free: the element X changes", "GaN with n Ca on cation sites and n Ge on cation sites, in a cell of 48 formula units, stress-free: the number n changes"], "method": "Plane-wave PAW DFT in our DFT code, at 0 K, in a neutral periodic cell of 48 formula units, Ga24Ca12Ge12N48, with a smooth cutoff centred at 570 eV (510 in HSE06). Structures were searched with the learned potential PET-MAD, and relaxed on the forces of r²SCAN+rVV10. The cations are in one fixed quasi-random arrangement. The cell's a and c are relaxed, and it keeps its hexagonal shape. Values in r²SCAN, PBEsol, LDA and HSE06 are each relaxed again in that functional, on its own lattice. Gaps are between the last filled and the first empty level on four k-points that include Γ, after a search for lower electronic states. Optical permittivities and Born charges are by perturbation theory, on k-points that our DFT code refines. The ions' harmonic response, the stiffness and the Berry phases are by finite differences on a shifted 2×2×2 k-mesh, and in HSE06 on those four points.", "definitions": "Permittivities are relative and at fixed strain, stiffnesses are at fixed field, and piezoelectric constants are the proper ones. All are those of one domain, with no part from moving walls, hopping defects or a change of phase. Axis 3 is c, from a cation to the anion that it bonds along c, and the tensors are averaged about it. d33f = e33/C33 and e31f = e31 − e33·C13/C33 are a clamped film's, kt² = e33²/(e33² + ε₀·ε33·C33), and the sound speed is the longitudinal one at open circuit. The effective polar frequency is that at which one vibration with all the Born charges' strength would give the ions' part of the permittivity. The shifts are means along axis 3, for a field or a strain along it, and linearity is tested only there. Coordinations are Hoppe's effective ones.", "known_errors": ["Mean errors of r²SCAN+rVV10 against measurements at room temperature, with marks that were set beforehand: undoped wurtzites' stiffness, 5% on 15 values (mark 10%); undoped wurtzites' piezoelectric constants, 17% on 6 values (mark 20%); undoped wurtzites' static permittivity, 8% on 5 values (mark 15%); d33 in wurtzite alloys other than AlScN, 57% on 4 values (mark 30%), which misses; their gain in d33, 37% on 6 changes with doping (mark 50%); wurtzites' optical permittivity, 12% on 11 values (mark 10%) and 37% on 5 changes with doping (mark 50%), which misses.", "For GaN alone, the sizes were off by these amounts: static permittivity +0 to +1% (2 values); stiffness −2 to +5% (5 values); optical permittivity +1% (1 value).", "Most alloys' measured values are films' or resonators', and laboratories differ by up to about half, so that error may not all be the method's. Strained films, GaN's piezoelectric constants and hosts other than AlN, GaN and ZnO weren't checked against measurements.", "Against denser k-meshes, in three alloys, the semilocal permittivities, stiffnesses and e33 moved by 0.2% at most, and the shears' e by under 2%.", "In 8 polar cells VASP, along our DFT code's patterns of shifts, differed on average by 12.6% in the ions' part of ε33, 1.2% in e33 and 0.3% in C33.", "In 12 nitride alloys, the standard deviation between two or three quasi-random arrangements was 0 to 8% in e33, 1 to 12% in d33f and 0 to 5% in ε33."], "phases": {"wurtzite": {"static_permittivity_33": {"r²SCAN+rVV10": 12.1, "r²SCAN": 12.21, "PBEsol": 12.91, "LDA": 12.41, "HSE06": 11.65}, "static_permittivity_11": {"r²SCAN+rVV10": 11.68, "r²SCAN": 11.88, "PBEsol": 12.29, "LDA": 11.77, "HSE06": 11.43}, "optical_permittivity_33": {"r²SCAN+rVV10": 5.75, "r²SCAN": 5.73, "PBEsol": 6.38, "LDA": 6.16, "HSE06": 5.27}, "optical_permittivity_11": {"r²SCAN+rVV10": 5.69, "r²SCAN": 5.68, "PBEsol": 6.28, "LDA": 6.1, "HSE06": 5.23}, "e33_C_per_m2": {"r²SCAN+rVV10": 1.12, "r²SCAN": 1.05, "PBEsol": 1.08, "LDA": 1.17, "HSE06": 1.05}, "e31_C_per_m2": {"r²SCAN+rVV10": -0.45, "r²SCAN": -0.4, "PBEsol": -0.43, "LDA": -0.48, "HSE06": -0.39}, "e15_C_per_m2": {"r²SCAN+rVV10": -0.24, "r²SCAN": -0.19, "PBEsol": -0.24, "LDA": -0.28, "HSE06": -0.18}, "d33_pm_per_V": {"r²SCAN+rVV10": 7.7, "r²SCAN": 7.1, "PBEsol": 7.9, "LDA": 8.2, "HSE06": 6.8}, "d31_pm_per_V": {"r²SCAN+rVV10": -3.5, "r²SCAN": -3.2, "PBEsol": -3.6, "LDA": -3.8, "HSE06": -3.0}, "d15_pm_per_V": {"r²SCAN+rVV10": -3.5, "r²SCAN": -2.8, "PBEsol": -3.7, "LDA": -4.2, "HSE06": -2.6}, "d33f_pm_per_V": {"r²SCAN+rVV10": 4.65, "r²SCAN": 4.39, "PBEsol": 4.78, "LDA": 4.87, "HSE06": 4.29}, "e31f_C_per_m2": {"r²SCAN+rVV10": -0.92, "r²SCAN": -0.84, "PBEsol": -0.9, "LDA": -1.0, "HSE06": -0.82}, "thickness_coupling_kt2_percent": {"r²SCAN+rVV10": 4.6, "r²SCAN": 4.1, "PBEsol": 4.3, "LDA": 4.9, "HSE06": 4.2}, "C33_GPa": {"r²SCAN+rVV10": 240, "r²SCAN": 238, "PBEsol": 227, "LDA": 241, "HSE06": 245}, "C11_GPa": {"r²SCAN+rVV10": 233, "r²SCAN": 230, "PBEsol": 223, "LDA": 237, "HSE06": 238}, "C12_GPa": {"r²SCAN+rVV10": 117, "r²SCAN": 114, "PBEsol": 110, "LDA": 119, "HSE06": 114}, "C13_GPa": {"r²SCAN+rVV10": 103, "r²SCAN": 100, "PBEsol": 98, "LDA": 106, "HSE06": 100}, "C44_GPa": {"r²SCAN+rVV10": 68, "r²SCAN": 68, "PBEsol": 64, "LDA": 67, "HSE06": 71}, "sound_speed_along_c_km_per_s": {"r²SCAN+rVV10": 7.05, "r²SCAN": 7.03, "PBEsol": 6.85, "LDA": 6.98, "HSE06": 7.13}, "gap_eV": {"r²SCAN+rVV10": 1.07, "r²SCAN": 1.06, "PBEsol": 0.7, "LDA": 0.85, "HSE06": 1.91}, "lattice_constants_A": {"r²SCAN+rVV10": [3.322, 5.277], "r²SCAN": [3.331, 5.291], "PBEsol": [3.326, 5.285], "LDA": [3.294, 5.234], "HSE06": [3.329, 5.285]}, "what_explains_them_in_r²SCAN+rVV10": {"c_over_a": 1.588, "mean_u": 0.3834, "least_and_most_buckling_of_a_column_A": [0.26, 0.81], "volume_per_cation_site_A3": 25.22, "density_g_per_cm3": 5.072, "by_element": {"Ga": {"coordination": 3.8, "bond_A": 1.956, "bader_charge_e": 1.64, "born_charge_11_33_e": [2.71, 2.79], "shift_against_N_pm_per_MV_per_cm": 0.31, "shift_against_N_pm_per_percent_of_strain": 0.61}, "Ca": {"coordination": 4.0, "bond_A": 2.283, "bader_charge_e": 1.46, "born_charge_11_33_e": [2.17, 2.28], "shift_against_N_pm_per_MV_per_cm": 0.42, "shift_against_N_pm_per_percent_of_strain": 2.59}, "Ge": {"coordination": 3.7, "bond_A": 1.871, "bader_charge_e": 2.01, "born_charge_11_33_e": [3.16, 3.18], "shift_against_N_pm_per_MV_per_cm": 0.26, "shift_against_N_pm_per_percent_of_strain": 0.61}, "N": {"coordination": 3.2, "bond_A": 1.945, "bader_charge_e": -1.68, "born_charge_11_33_e": [-2.69, -2.76]}}, "largest_shear_stress_that_the_held_shape_leaves_GPa": 1.4, "effective_polar_frequency_11_33_per_cm": [459, 456], "ions'_part_of_the_permittivity_33": {"linear": 6.35, "between fields of ±1 MV/cm": 6.35}, "with_the_ions_clamped": {"e33_C_per_m2": -0.71, "C33_GPa": 359}, "ions'_part_of_e33_C_per_m2": {"linear": 1.83, "between strains of ±0.5%": 1.82}}}}, "changes": {"from": "GaN, stress-free", "the wurtzite phase's static permittivity along c": {"r²SCAN+rVV10": 1.56, "r²SCAN": 1.58, "PBEsol": 1.72, "LDA": 1.71, "HSE06": 1.37, "methods_agree_on_the_sign": "yes"}, "the wurtzite phase's e33, in C/m²": {"r²SCAN+rVV10": 0.33, "r²SCAN": 0.32, "PBEsol": 0.33, "LDA": 0.36, "HSE06": 0.28, "methods_agree_on_the_sign": "yes"}, "the wurtzite phase's d33 with its plane clamped, in pm/V": {"r²SCAN+rVV10": 2.69, "r²SCAN": 2.57, "PBEsol": 2.82, "LDA": 2.89, "HSE06": 2.37, "methods_agree_on_the_sign": "yes"}, "the wurtzite phase's thickness coupling kt², in %": {"r²SCAN+rVV10": 3.0, "r²SCAN": 2.7, "PBEsol": 2.8, "LDA": 3.2, "HSE06": 2.6, "methods_agree_on_the_sign": "yes"}, "the wurtzite phase's C33, in GPa": {"r²SCAN+rVV10": -164, "r²SCAN": -161, "PBEsol": -155, "LDA": -168, "HSE06": -156, "methods_agree_on_the_sign": "yes"}}, "r²SCAN+rVV10_structure_of_the_wurtzite_phase": {"cell_A": [[9.967, 0.0, 0.0], [0.0, 11.509, 0.0], [0.0, 0.0, 10.554]], "fractional_positions": {"Ga": "0.9981 0.9949 0.9986; 0.1749 0.2472 0.9999; 0.9927 0.0062 0.4973; 0.1592 0.2559 0.5039; 0.9896 0.1734 0.7496; 0.1503 0.4128 0.7460; 0.9851 0.6598 0.2525; 0.9980 0.5010 0.5066; 0.9958 0.6584 0.7456; 0.3372 0.1700 0.2560; 0.5048 0.4190 0.2598; 0.5002 0.2523 0.5003; 0.5058 0.9274 0.2596; 0.5157 0.9092 0.7531; 0.8315 0.2581 0.9925; 0.6715 0.0000 0.5025; 0.8379 0.2483 0.5050; 0.6705 0.1686 0.7468; 0.8330 0.4184 0.7457; 0.6691 0.4974 0.0061; 0.8212 0.9171 0.2632; 0.6699 0.5007 0.5030; 0.8318 0.7544 0.5029; 0.6740 0.6659 0.7467", "Ca": "0.9945 0.1660 0.2316; 0.1647 0.4212 0.2441; 0.1574 0.9104 0.2271; 0.1436 0.9110 0.7628; 0.3538 0.9990 0.9899; 0.3325 0.9968 0.4939; 0.3335 0.1647 0.7352; 0.5141 0.4122 0.7520; 0.3308 0.4922 0.9947; 0.3355 0.6820 0.7417; 0.6996 0.0048 0.0055; 0.8335 0.7487 0.9911", "Ge": "0.9948 0.4942 0.9936; 0.1713 0.7389 0.0122; 0.1395 0.7542 0.5019; 0.5100 0.2563 0.0069; 0.5025 0.7438 0.9986; 0.3398 0.6578 0.2572; 0.3255 0.4920 0.5137; 0.5143 0.7526 0.5014; 0.6646 0.1717 0.2579; 0.8220 0.4207 0.2499; 0.6653 0.6676 0.2565; 0.8381 0.9251 0.7373", "N": "0.9552 0.9848 0.1708; 0.1904 0.2421 0.1771; 0.9982 0.1712 0.4468; 0.1645 0.4279 0.4571; 0.9729 0.0186 0.6756; 0.1377 0.2585 0.6856; 0.9996 0.1658 0.9436; 0.1335 0.4053 0.9368; 0.9619 0.5046 0.1743; 0.1678 0.7038 0.1915; 0.9909 0.6623 0.4376; 0.1370 0.9010 0.4465; 0.9905 0.4994 0.6893; 0.1376 0.7344 0.6681; 0.0289 0.6473 0.9357; 0.1570 0.8941 0.9872; 0.3536 0.0084 0.2176; 0.5122 0.2532 0.1992; 0.3299 0.1956 0.4410; 0.4978 0.4261 0.4504; 0.3484 0.9689 0.7178; 0.5257 0.2375 0.6711; 0.3533 0.1984 0.9456; 0.5248 0.4068 0.9692; 0.3615 0.5112 0.2095; 0.5048 0.7457 0.1938; 0.3373 0.6713 0.4444; 0.5275 0.8985 0.4383; 0.3151 0.4894 0.6862; 0.5345 0.7534 0.6708; 0.3357 0.6866 0.9600; 0.5392 0.8847 0.9371; 0.6651 0.0143 0.2199; 0.8013 0.2720 0.1833; 0.6710 0.1708 0.4361; 0.8333 0.4184 0.4304; 0.6762 0.9991 0.6903; 0.8291 0.2573 0.6911; 0.6666 0.1882 0.9343; 0.8349 0.4258 0.9373; 0.6691 0.5091 0.2030; 0.8171 0.7475 0.2122; 0.6632 0.6648 0.4362; 0.8307 0.9159 0.4469; 0.6945 0.5147 0.6784; 0.8360 0.7569 0.6918; 0.6386 0.6476 0.9330; 0.8676 0.9182 0.9023"}}, "run_times": ["one phase's search with PET-MAD, and its r²SCAN+rVV10 relaxations in our DFT code, 2 runs (96 atoms): 167 to 189 s each on 8 vCPUs (AMD EPYC, Intel Xeon).", "r²SCAN+rVV10 relaxations and responses to fields and strains, for 1 phase, in our DFT code (96 atoms): 7,790 s on 16 vCPUs (AMD EPYC).", "the phases relaxed again in r²SCAN, in our DFT code, with steps from PET-MAD (96 atoms): 77 s on 8 vCPUs (Intel Xeon).", "r²SCAN relaxations and responses to fields and strains, for 1 phase, in our DFT code (96 atoms): 5,818 s on 16 vCPUs (Intel Xeon).", "the phases relaxed again in PBEsol, in our DFT code, with steps from PET-MAD (96 atoms): 80 s on 8 vCPUs (Intel Xeon).", "PBEsol relaxations and responses to fields and strains, for 1 phase, in our DFT code (96 atoms): 7,658 s on 16 vCPUs (Intel Xeon).", "the phases relaxed again in LDA, in our DFT code, with steps from PET-MAD (96 atoms): 65 s on 8 vCPUs (Intel Xeon).", "LDA relaxations and responses to fields and strains, for 1 phase, in our DFT code (96 atoms): 2,095 s on 16 vCPUs (AMD EPYC).", "HSE06 relaxations and responses to fields and strains, for 1 phase, in our DFT code (96 atoms): 17,464 s on 16 vCPUs (Intel Xeon)."]}